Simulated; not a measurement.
{"formula": "Y2Pt6B", "space_group": "P-3m1", "property": "orbital make-up of the electronic states", "method": {"name": "r²SCAN, with Löwdin's projections of the states", "program": "our DFT code", "known_error": "In our tests on 61 crystals, our DFT code and VASP agreed within 0.05 eV on a centre and 1 point on a share nine times in ten, but another choice of orbitals often changes a share by 10 to 60% of itself, and typically moves a centre by 0.1 eV, or by 0.3 for an early metal's d and 0.7 for a metal's p."}, "notes": ["Our DFT code projects the states on free atoms' orbitals, made orthogonal by Löwdin's method, and our own script averages over energy, so counts and shares are approximate.", "A shell's centre is the mean energy of the middle 80% of its filled states, over all its element's atoms, and its marks are the means around their 10% and 90% points. Its count includes its share of the bonds, so a formally empty shell has one too.", "Energies are from the Fermi level, and states are counted down to −12 eV, or −17 for Y 4d and B 2p. A shell may have gaps between its marks, so its centre is a mean and needn't be a level. Weight in a distant band can pull a mark far out, and the centre too.", "Densities of states are of both spins, and are converged to about 5%, except beside narrow peaks and in dips. Those at the Fermi level are averaged over about 0.1 eV, so beside a steep edge they take in its tail.", "The rest of the states lies in shells that aren't named, such as most elements' outer s, or in no orbital, as between the atoms. Most metals' empty p shells aren't projected on, so their neighbours' counts and shares take in part of that weight.", "The d shell of Y is wide enough to take in part of the neighbours' states, so its weight in the filled states and at the Fermi level can be too high.", "These states are calculated without spin–orbit coupling, which would split Pt 5d."], "values": {"filled_shells": {"Y 4d": {"electrons_per_atom": 2.1, "centre_eV": -3.51, "lower_mark_eV": -6.1, "upper_mark_eV": -0.9}, "Pt 5d": {"electrons_per_atom": 9.0, "centre_eV": -3.5, "lower_mark_eV": -5.7, "upper_mark_eV": -1.5}, "B 2p": {"electrons_per_atom": 2.5, "centre_eV": -5.86, "lower_mark_eV": -7.3, "upper_mark_eV": -2.1}}, "states_at_the_fermi_level_per_eV_per_atom": 0.16, "mean_states_per_eV_per_atom_in_ranges_from_the_fermi_level": {"−1.5 to 0 eV": 0.55, "−0.3 to 0 eV": 0.17, "0 to 0.3 eV": 0.17, "0 to 1.5 eV": 0.33}, "shares_at_the_fermi_level_percent": {"Pt 5d": 41, "Y 4d": 19, "B 2p": 10, "the rest": 30}, "states_at_the_fermi_level_per_eV_per_atom_of_its_element": {"Y 4d": 0.14, "Pt 5d": 0.099, "B 2p": 0.14}}, "structure": {"cell": {"a": 5.753, "c": 5.165}, "sites": [["Y", "2d", "1/3", "2/3", 0.2206], ["Pt", "6i", 0.1672, 0.8328, 0.733], ["B", "1a", 0, 0, 0]], "relaxed_in": "r²SCAN", "starting_structure": "a calculated one from the Alexandria database"}, "ground_state": {"method": "r²SCAN", "program": "our DFT code", "energy_above_hull_meV_per_atom": 53, "magnetic_order": "none"}, "notes_on_the_results": {"notes": ["Within 1.5 eV of the Fermi level the density of states, per eV and atom and averaged over about 0.1 eV, is highest (0.93) at −1.25 eV. Within 1.5 eV of the Fermi level it is lowest (0.16) at −0.05 eV.", "The remaining notes are on the crystal's structure and ground state.", "The crystal lies 53 meV per atom above another structure of this formula, one from Alexandria in space group R-3m."]}, "run_times": {"this_property": ["Our DFT code, r²SCAN single point with density of states (9 atoms, 7×7×7 k-mesh, 13×13×13 k-mesh for the density of states): 14 s on 16 vCPUs (Intel Xeon)."]}}